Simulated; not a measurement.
{"formula": "Li3Mg2OsO6", "space_group": "C2/m", "property": "Mössbauer parameters", "of": {"nucleus": "189Os"}, "method": {"name": "r²SCAN", "program": "dft", "known_error": "These runs use the DFT code's usual PAW data, as the ground state did."}, "notes": ["The parameters are for atoms at rest. Velocities are for the γ ray of 36.2 keV. The coupling is eQVzz, for the ground level's tabulated quadrupole moment Q of +860 mb (Stone, IAEA, INDC(NDS)-0833, 2021).", "The hyperfine field rests on the calculated magnetic order, leaves out its orbital and dipolar parts, which can be as large, and isn't given as a value. It has hardly been tested at this nucleus, and may be several times off.", "The isomer shift is against a source of ¹⁸⁹Ir, from the density at the nucleus by a straight line that is fitted to the measured shifts of 5 sites. So few sites, none of them in an alloy, make the known error itself unsure, and three of them are complex ions, which we calculated in salts of our own choice. We haven't compared this nucleus's calculated couplings with measured ones.", "Spin–orbit coupling is left out, which can move the gradients at and beside Os. In our tests it moved some heavy elements' by next to nothing, and Bi's in Bi₂Se₃ by over half.", "The gradients are those of the magnetic state, whose order, uneven filling of the orbitals or slight distortion can give a site a gradient or an asymmetry that the structure's symmetry forbids.", "The gradient at Os depends on how its open d shell is filled, which spin–orbit coupling, left out here, can change. In our tests on four salts of Fe with nearly degenerate d orbitals, the splittings were mostly 1.6 to 3 times too large.", "The remaining notes are on the crystal's structure and ground state.", "With spin–orbit coupling a gap in r²SCAN is usually too narrow, so it needn't be nearer the real one than the gap without.", "The magnetic orders were compared without spin–orbit coupling, which is strong on Os, and can change which is lowest.", "r²SCAN can choose the wrong magnetic order, or give one to a crystal that really has none."], "caution": "The crystal's structure or ground state is in some doubt; see the notes after the results.", "structure": {"cell": {"a": 5.15, "b": 8.916, "c": 5.115, "beta": 109.71}, "sites": [["Li", "2a", 0, 0, 0], ["Li", "4g", 0, 0.336, 0], ["Mg", "4h", 0, 0.1667, 0.5], ["Os", "2d", 0, 0.5, 0.5], ["O", "4i", 0.2574, 0, 0.7283], ["O", "8j", 0.236, 0.3406, 0.7307]], "relaxed_in": "r²SCAN", "starting_structure": "a calculated one from the Open Quantum Materials Database"}, "values": {"sites": {"Os": {"isomer_shift_mm_per_s": -0.18, "quadrupole_coupling_mm_per_s": 2.27, "Vzz_1e21_V_per_m2": 3.19, "asymmetry": 0.43, "Vzz_axis": "at 52° to its shortest bond (to O)", "contact_hyperfine_field_T": null}}}, "ground_state": {"method": "r²SCAN", "program": "dft", "energy_above_hull_meV_per_atom": 3, "magnetic_order": "antiferromagnetic"}, "notes_on_the_results": {"notes": ["At Os the calculation gives a contact hyperfine field of size 101.9 T.", "By Löwdin's projections in the DFT code, Os's d orbitals hold 5.78 electrons, and dxy + dx²−y² − (dxz + dyz)/2 − dz² is −0.01, with z along the axis of Vzz. These counts move charge from anions to cations, so they compare only between sites with like neighbours, and to about 0.03 electron. A positive imbalance makes Vzz more positive, but uneven p orbitals, which aren't counted, often outweigh it.", "The remaining notes are on the crystal's structure and ground state.", "A non-collinear magnetic order, of which none was calculated, is likely to be lower.", "Without a U, the gap in r²SCAN of a compound with moments on an open d shell can be several times too narrow."]}, "run_times": {"this_property": ["r²SCAN single point with electric field gradients (24 atoms, 256 k-points, spin-polarised): 42 s on 4 vCPUs (Intel Xeon).", "r²SCAN single point (24 atoms, 256 k-points, spin-polarised): 21 s on 16 vCPUs (AMD EPYC).", "Together these used 8.4 vCPU-minutes."]}}